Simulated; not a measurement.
{"property": "capture of carriers at a defect's level", "host": "wurtzite GaN", "formula": "GaN", "space_group": "P6_3mc", "defect": "Be on a site of Ga next to an interstitial F", "symbol": "Be_Ga–F_i", "level": "(+1/0)", "series": ["Capture at the levels of Be_Ga–F_i in wurtzite GaN", "Capture at the (+1/0) level of Be_Ga in wurtzite GaN, alone and with a neighbouring defect", "Capture at the (+1/0) level of F_i in wurtzite GaN, alone and with a neighbouring defect"], "method": "Every value is calculated by DFT, and not measured, in our plane-wave PAW DFT code. Each is under its method's name: the screened hybrid HSE06; DD-r²SCAN, which is r²SCAN with a share of 1/ε∞ = 0.184 of unscreened exact exchange; the middle-range hybrid HISS; or plain r²SCAN, whose gap is too narrow. The cell has 156 sites, on r²SCAN's lattice, with one mean-value k-point and smooth cutoffs centred on 510 eV (HSE06 and HISS) and 570 eV (DD-r²SCAN and r²SCAN). Each charge's start came from a search of many sites, shapes and spins in r²SCAN and HSE06, on an earlier build. HSE06 relaxed those starts. To find two states that a downhill path joins, one charge's structure is then given the other charge and relaxed. Each method relaxed both states at those spins, and followed each along the line through the minima, with closed shells kept unpolarised. Lower electronic states were searched for at both minima's structures, and not at the other points. The points take a looser SCF tolerance than the default, which moved a test's energy by under 0.2 meV. Where the carrier leaves its orbital on the defect, the difference of the two curves is extended as a straight line. Levels have Kumagai and Oba's correction (Phys. Rev. B 89, 195205), and count from that method's own band edges. The ions beyond the cell are added, as a second vibration that a point charge displaces, to the relaxation energies, Huang–Rhys factors, light, barriers and cross-sections. Cross-sections follow Alkauskas, Yan and Van de Walle (Phys. Rev. B 90, 075202), on each method's anharmonic curves. All take HSE06's electron–phonon coupling with the bands within 26 meV of the edge, uncorrected for the cell's charge, and a point charge's Sommerfeld factor at HSE06's harmonic mean mass. That analysis is by our own code. There is no spin–orbit coupling, dispersion term, vibrational entropy or narrowing of the gap by vibrations.", "lab_check": {"result": "This kind missed most of the marks that were set before it was compared with measurements. Only its levels passed. The figures are HSE06's, mostly for Si, Ge and GaN, and no gate oxide or silicon nitride was checked.", "levels": "Passed in HSE06 and DD-r²SCAN, and missed in the other two. 55 of 57 were found, and missed by 0.13 eV on average (10% of the gap), and by up to 0.67. DD-r²SCAN's missed by 0.13, HISS's by 0.18 and r²SCAN's by 0.28. Differences within a host missed by 0.14 eV, which is 90% of their mean size, though those over 0.2 eV had the right sign in 93% of pairs. The only three in oxides (Ga₂O₃ and ZnO) were all about 0.4 eV too shallow (34 to 71% of their depth). HSE06's gaps of GaN and AlN are 8% too narrow, and the other hybrids' 5 to 16% too wide. Oxides' gaps may be further off.", "relaxation_energies": "Missed. 20 were too large by 0.17 eV on average (53% of the measured mean), as an offset and not a factor, and the other hybrids' were larger still. In GaN about 0.07 eV of that comes from how the measured ones are defined. Changes within a host were good to 28%, and those over 0.1 eV had the right sign in 96% of pairs. Ten phonon energies were 37% too low, largely as they leave out the ions beyond the cell.", "light": "Missed. All 16 energies were too low, by 0.45 eV on average (17%; DD-r²SCAN's missed by 12% and HISS's by 11%) and by up to 1.3 in ZnO, though changes over 0.2 eV within a host all had the right sign. Ten widths in GaN were within 11% on average, but their order was unreliable.", "cross_sections": "Missed badly. 30 of 44 got a value. The 16 that release under three times their relaxation energy were off by a median factor of 10, and by up to 10⁵. The other 14 were off by a median factor of about 6,000, and by up to 10¹⁰ or more, nearly all too low, as were all 7 at attractive centres.", "barriers": "Missed. The cross-sections' own had a value for only 11, which missed by 0.02 eV on average, or as much as their size. Of the 16 classical barriers on the curves, 8 were under 0.1 eV, and the rest were 0.12 to 2.3 eV. So a high barrier or a small cross-section here doesn't show that the real capture is slow."}, "known_error": "A random sample, of 69 levels of 25 defects, was repeated in HSE06 in a cell about twice as large, at one k-point. In gaps over 2 eV the levels moved by 0.3% of the gap on average, the relaxation energies by 1.5% of their mean and the barriers by 5% of theirs. In narrower gaps those were 1.3%, 7% and 27%, the last mostly in a few cases. Cross-sections typically moved under twofold, but at worst by over 10⁵ (in Ge). By the later, fuller set of those repeats, about one in nine distances between the minima, and one in seven Huang–Rhys factors, moved by 10% or more. Searching 26 crossings in all coordinates changed their barriers by about 20% of their mean, and lowered 5 by over 0.1 eV. In a small cell, VASP's HSE06 repeated 172 sums of the two relaxation energies to 0.3% of their mean in the wider gaps, and to 0.5% in the narrower. In one more it ended in another electronic state, and was 55% higher. A barrier that rests on an extended curve is rough. Searching 61 defects again, with three times the random moves, found a lower state at 7 of their 183 stable charges (4%).", "definitions": "Q is the mass-weighted distance along the straight line from the higher charge's minimum (x = 0) to the lower's (x = 1). A charge's relaxation energy is its energy at the other's structure above its own minimum. Its phonon energy is from the cell's curvature along Q about that minimum, and its Huang–Rhys factor counts the phonons in its relaxation. A barrier on the curves is the least classical energy at which the two states meet, with the carrier at its band's edge. Tunnelling or a crossing off the line can make a real activation energy far lower, and a repulsive centre's field adds to it. Marcus's is (released − λ)²/4λ, for the mean relaxation energy λ, where the two are within twofold. A capture is inverted if it releases more than the final charge's relaxation energy. Light's energies are vertical ones, between the level and that band's edge. They're given where they lie in the gap and both charges keep the carrier on the defect, and don't show that it glows. A width is at half height, for a Gaussian. It takes one vibration along the line for all those in the cell, and so is narrower than they would give wherever soft and stiff ones both take part. A cross-section is for direct capture by many phonons alone, into one final structure, and is the coefficient over √(3kT/m), with the density-of-states mass. It leaves out capture through excited or hydrogen-like states, other vibrations, Auger capture and light, so a real one can be far larger. The carrier is taken to be in its band, though many oxides trap holes by themselves. A host's atom between the sites, with an empty site beside it, has sometimes just swung aside by about 1 Å, with its bonds whole. A small v is a vacancy.", "notes_with_values_in_HSE06_unless_they_name_another_method": ["Some of these results are doubtful; see the notes after them."], "band_gap_eV": {"HSE06": 3.21, "DD-r²SCAN": 3.69, "HISS": 4.06, "r²SCAN": 2.36}, "level_above_valence_band_eV": {"HSE06": 0.22, "DD-r²SCAN": 0.57, "HISS": 0.69, "r²SCAN": -0.25}, "distance_between_the_minima_u½Å": {"HSE06": 3.79, "DD-r²SCAN": 3.77, "HISS": 4.92, "r²SCAN": 3.6}, "longest_move_of_an_atom_Å": {"HSE06": 0.6, "DD-r²SCAN": 0.6, "HISS": 0.68, "r²SCAN": 0.57}, "part_of_each_relaxation_energy_from_ions_beyond_the_cell_eV": 0.14, "states": [{"charge": 1, "net_spin_μB": 1, "structure_in_HSE06": "One F lies 0.96 Å from a 4-fold site of Ga, with 1 N at 1.51 Å and 1 Be at 1.58 Å. One Be lies 0.68 Å from a 4-fold site of Ga, with 1 F at 1.58 Å and 2 N at 1.61 Å. Those two atoms are 1.58 Å apart.", "relaxation_is_a_rough_one_from_an_extended_curve_in": "HSE06, DD-r²SCAN, HISS and r²SCAN", "relaxation_energy_eV": {"HSE06": 1.19, "DD-r²SCAN": 1.31, "HISS": 1.79, "r²SCAN": 0.73}, "phonon_energy_meV": {"HSE06": 30, "DD-r²SCAN": 31, "HISS": 35, "r²SCAN": 28}, "Huang_Rhys_factor": {"HSE06": 36.0, "DD-r²SCAN": 39.0, "HISS": 48.0, "r²SCAN": 22.0}}, {"charge": 0, "net_spin_μB": 0, "structure_in_HSE06": "One F lies 0.97 Å from a 4-fold site of N, with 1 N at 1.46 Å and 1 Be at 1.62 Å. One Be lies 0.52 Å from a 4-fold site of Ga, with 1 F at 1.62 Å and 3 N at 1.73 to 1.80 Å. Those two atoms are 1.62 Å apart.", "relaxation_energy_eV": {"HSE06": 1.3, "DD-r²SCAN": 1.28, "HISS": 1.4, "r²SCAN": 1.08}, "phonon_energy_meV": {"HSE06": 48, "DD-r²SCAN": 47, "HISS": 47, "r²SCAN": 46}, "Huang_Rhys_factor": {"HSE06": 26.0, "DD-r²SCAN": 26.0, "HISS": 28.0, "r²SCAN": 22.0}}], "electron_capture": {"reaction": "Be_Ga–F_i(+1) + e⁻ → Be_Ga–F_i(0)", "centre": "attractive", "energy_released_eV": {"HSE06": 2.99, "DD-r²SCAN": 3.12, "HISS": 3.37, "r²SCAN": 2.62}, "barrier_on_the_curves_eV": {"DD-r²SCAN": "over 2.5", "HISS": "over 2.5"}, "Marcus's_barrier_eV": {"HSE06": 0.62, "DD-r²SCAN": 0.64, "HISS": 0.49, "r²SCAN": 0.81}, "emitted_light_eV": {"HSE06": 1.7, "DD-r²SCAN": 1.85, "HISS": 1.97, "r²SCAN": 1.54}, "its_width_at_0_K_eV": {"HSE06": 0.38, "DD-r²SCAN": 0.38, "HISS": 0.35, "r²SCAN": 0.36}, "doubts_on_the_cross_section": "An attractive centre often captures much faster through its hydrogen-like states.", "direct_multiphonon_cross_section_at_300_K_cm²": {"HSE06": "under 1e-24", "DD-r²SCAN": "under 1e-24", "r²SCAN": "under 1e-24"}, "in_HSE06": {"coupling_eV_per_u½Å": 0.013, "coupling_taken_at": "Be_Ga–F_i(+1)", "Sommerfeld_factor_at_300_K": 7.4}}, "hole_capture": {"reaction": "Be_Ga–F_i(0) + h⁺ → Be_Ga–F_i(+1)", "centre": "neutral", "energy_released_eV": {"HSE06": 0.22, "DD-r²SCAN": 0.57, "HISS": 0.69, "r²SCAN": -0.25}, "barrier_rests_on_an_extended_curve_in": "HSE06, DD-r²SCAN, HISS and r²SCAN", "Marcus's_barrier_eV": {"HSE06": 0.21, "DD-r²SCAN": 0.1, "HISS": 0.13, "r²SCAN": 0.37}, "absorbed_light_that_frees_the_carrier_eV": {"HSE06": 1.52, "DD-r²SCAN": 1.84, "HISS": 2.09, "r²SCAN": 0.82}, "doubts_on_the_cross_section": "The coupling along the line is very weak, as it is where symmetry forbids it, so other vibrations, or a band just past the edge, may carry the capture.", "direct_multiphonon_cross_section_at_300_K_cm²": {"HSE06": 2.2e-21, "DD-r²SCAN": 3.5e-19, "r²SCAN": 3.4e-24}, "its_range_among_the_hybrids_in_decades": 2.2, "in_HSE06": {"coupling_eV_per_u½Å": 0.0023, "coupling_taken_at": "Be_Ga–F_i(+1)", "Sommerfeld_factor_at_300_K": 1.0, "coefficient_at_300_K_cm³_per_s": 2.2e-14, "cross_section_cm²": {"150 K": "under 1e-24", "450 K": 4.8e-20}, "its_activation_energy_near_300_K_eV": 0.23}}, "agreement_between_methods": {"the_level_lies": {"in the gap's lower half": "HSE06, DD-r²SCAN and HISS", "outside the gap": "r²SCAN"}, "the_lower_barrier_on_the_curves_is": {"the hole's": "HSE06, DD-r²SCAN, HISS and r²SCAN"}, "the_electron's_capture_is": {"inverted": "HSE06, DD-r²SCAN, HISS and r²SCAN"}, "the_hole's_capture_is": {"not inverted": "HSE06, DD-r²SCAN, HISS and r²SCAN"}, "range_of_λ_among_the_hybrids_as_percent_of_its_mean": 26}, "atoms_in_HSE06": {"orbital_that_takes_the_carrier": "By Löwdin's projections at x = 0.5 and one k-point, which can make like atoms differ, it has 61% on N4 (mostly p), 6% on N7 (mostly p) and 6% on N6 (mostly p), and 6% on the half of the atoms that is furthest from the defect.", "bonds_and_near_distances_that_change_most_Å_from_+1_to_0": ["N4–Be1 2.793 → 1.799", "N2–Be1 1.608 → 1.733", "N3–Be1 1.608 → 1.729", "Ga2–N1 2.030 → 1.980", "N1–F1 1.508 → 1.465", "Ga1–N5 1.941 → 1.982"], "columns": "atom | place at x = 0, in Å from the defect's middle | move to x = 1, in Å | moments at x = 0 and 1, in μB | Bader charges likewise", "nearest_atoms": ["F1 | 0.64 -0.37 0.28 | 0.13 -0.11 -0.12 | 0.02 0.00 | -0.60 -0.58", "Be1 | -0.64 0.37 -0.28 | 0.03 -0.01 0.60 | 0.01 0.00 | 1.73 1.72", "N1 | 1.72 -0.99 -0.57 | 0.12 -0.07 -0.09 | 0.01 0.00 | -0.80 -0.80", "N2 | -1.80 -0.72 -0.51 | 0.03 0.02 0.09 | 0.01 0.00 | -1.90 -1.83", "N3 | -0.27 1.92 -0.51 | 0.01 -0.04 0.09 | 0.01 0.00 | -1.90 -1.83", "N4 | -0.20 0.12 2.47 | -0.11 0.07 -0.38 | 0.72 0.00 | -1.23 -1.79", "Ga1 | 1.46 -0.84 2.79 | -0.14 0.08 -0.12 | 0.02 0.00 | 1.71 1.69", "Ga2 | 1.43 -0.82 -2.57 | 0.03 -0.02 -0.02 | 0.00 0.00 | 1.69 1.70", "N5 | 1.42 -0.82 4.73 | -0.04 0.02 -0.08 | 0.03 0.00 | -1.68 -1.68", "N6 | -1.79 -0.82 4.73 | 0.00 0.00 -0.01 | 0.04 0.00 | -1.67 -1.69", "N7 | -0.18 1.96 4.73 | 0.00 0.00 -0.02 | 0.04 0.00 | -1.67 -1.69"]}, "curves_in_HSE06": {"columns": "x | Q in u½Å | the cell's energy in eV above its own minimum, of Be_Ga–F_i(+1) | of Be_Ga–F_i(0). Brackets mark a point that the curve leaves out, as one charge's electrons are changing their state there or before it, and a dash one that wasn't obtained.", "points": ["-1.24 | -4.71 | 2.584 | 4.871", "-0.90 | -3.42 | 1.389 | 3.516", "-0.60 | -2.26 | 0.605 | 2.503", "-0.31 | -1.17 | 0.160 | 1.760", "0.00 | 0.00 | 0.000 | 1.155", "0.17 | 0.63 | 0.042 | 0.893", "0.33 | 1.26 | 0.156 | 0.659", "0.50 | 1.90 | 0.321 | 0.441", "0.67 | 2.53 | (0.485) | 0.240", "0.83 | 3.16 | (0.490) | 0.076", "1.00 | 3.79 | (0.424) | 0.000", "1.24 | 4.71 | (0.736) | 0.315", "1.32 | 5.00 | (1.052) | 0.634", "1.43 | 5.44 | (1.884) | 1.472", "1.53 | 5.80 | (3.097) | 2.691"]}, "host_crystal": {"primitive_cell_Å": ["3.1839 0.0000 0.0000", "-1.5920 2.7574 0.0000", "0.0000 0.0000 5.1846"], "supercell_matrix": [[3, -1, 1], [-2, -3, 2], [1, -2, -2]], "nearest_image_Å": 12.6, "means_over_directions_in_r²SCAN": {"optical_permittivity": 5.43, "static_permittivity": 9.95, "mean_longitudinal_optical_phonon_meV": 91}, "masses_of_one_band_and_valley_in_HSE06": {"electron": {"density_of_states": 0.2, "harmonic_mean": 0.2}, "hole": {"density_of_states": 1.4, "harmonic_mean": 0.51}}}, "notes_on_the_results": {"notes_with_values_in_HSE06_unless_they_name_another_method": ["The search for starts, in HSE06 or r²SCAN, met a state well under its own lowest Be_Ga–F_i(+1), at this charge or another, in which the host had rearranged further or another defect had formed. That state wasn't taken as a start.", "This Be_Ga–F_i(0) lies 0.05 eV above the lowest that was found at that charge. The level between the two charges' lowest states is at 0.17 eV from the valence band's edge.", "In HSE06 and HISS an atom moves by over 0.6 Å, so one straight vibration describes the change only roughly.", "In DD-r²SCAN and HISS the bound on the electron's barrier holds only on this straight line. Two parabolas with the mean relaxation energy would cross at under half that height, so a bent path may be far lower.", "In HISS an atom ended over 0.25 Å from its start, so the values are for another structure than HSE06's.", "In r²SCAN the level lies outside the gap, so one of the two charges would give up its carrier to a band."]}, "run_times": ["HSE06 relaxation and search for lower electronic states in our DFT code, 3 runs (157 atoms): 24 to 28 s each on one H100.", "HSE06 in our DFT code: both charges' relaxations, the points of both curves, and the searches for lower electronic states (157 atoms): 248 s on one H100.", "HSE06 relaxation of the perfect supercell, and band edges in the primitive cell, in our DFT code (156 atoms): 16 s on one H200.", "HSE06 electron–phonon couplings with the band edges in our DFT code (157 atoms): 93 s on one H100.", "DD-r²SCAN in our DFT code: both charges' relaxations, the points of both curves, and the searches for lower electronic states (157 atoms): 336 s on one H100.", "DD-r²SCAN relaxation of the perfect supercell, and band edges in the primitive cell, in our DFT code (156 atoms): 23 s on one H200.", "HISS in our DFT code: both charges' relaxations, the points of both curves, and the searches for lower electronic states (157 atoms): 292 s on one H100.", "HISS relaxation of the perfect supercell, and band edges in the primitive cell, in our DFT code (156 atoms): 27 s on one H200.", "r²SCAN in our DFT code: both charges' relaxations, the points of both curves, and the searches for lower electronic states (157 atoms): 1,143 s on 32 vCPUs (AMD EPYC 9755).", "r²SCAN relaxation of the perfect supercell, and band edges in the primitive cell, in our DFT code (156 atoms): 24 s on 32 vCPUs (AMD EPYC)."]}